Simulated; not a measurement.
{"formula": "K4SnBr6", "space_group": "R-3c", "property": "electric field gradients and quadrupole couplings", "method": {"name": "r²SCAN+rVV10", "program": "dft", "known_error": "In our tests on 74 crystals, 83 quadrupole couplings of various elements lay typically 10% from the measured ones, and within 25% four times in five, though small ones can be far off."}, "notes": ["The gradients are for atoms at rest. Vzz is the tensor's principal value of largest size. A coupling is the size of eQVzz/h, for the isotope's tabulated quadrupole moment Q (Stone, IAEA, INDC(NDS)-0833, 2021). A site's number counts its element's sites in the structure's order.", "Spin–orbit coupling is left out, which can move the gradients at and beside Sn. In our tests it moved some heavy elements' by next to nothing, and Bi's in Bi₂Se₃ by over half.", "The remaining notes are on the crystal's structure and ground state.", "The gap of a halide in r²SCAN+rVV10 is typically 25 to 35% too narrow, by our tests.", "With spin–orbit coupling a gap in r²SCAN+rVV10 is usually too narrow, so it needn't be nearer the real one than the gap without."], "caution": "Some of these results are doubtful; see the notes after them.", "values": {"sites": {"K1": {"Vzz_1e21_V_per_m2": -0.96, "asymmetry": 0.0, "isotope": "39K", "quadrupole_coupling_size_MHz": 1.4, "highest_NQR_line_MHz": 0.7}, "K2": {"Vzz_1e21_V_per_m2": -0.35, "asymmetry": 1.0, "isotope": "39K", "quadrupole_coupling_size_MHz": 0.516, "highest_NQR_line_MHz": 0.298}, "Sn": {"Vzz_1e21_V_per_m2": -0.66, "asymmetry": 0.0}, "Br": {"Vzz_1e21_V_per_m2": 10.2, "asymmetry": 0.27, "Vzz_axis": "towards a neighbouring Sn", "isotope": "79Br", "quadrupole_coupling_size_MHz": 75.9, "highest_NQR_line_MHz": 38.4}}}, "structure": {"cell": {"a": 12.849, "c": 15.661}, "sites": [["K", "6a", 0, 0, 0.25], ["K", "18e", 0.3847, 0, 0.25], ["Sn", "6b", 0, 0, 0], ["Br", "36f", 0.0346, 0.2017, 0.3903]], "relaxed_in": "r²SCAN+rVV10", "starting_structure": "a calculated one from the Alexandria database"}, "ground_state": {"method": "r²SCAN+rVV10", "program": "dft", "energy_above_hull_meV_per_atom": 15, "magnetic_order": "none"}, "notes_on_the_results": {"notes": ["By Löwdin's projections, Br's p orbital along the axis of Vzz holds 1.78 electrons, and the two across it 1.93 each on average. These counts move charge from anions to cations, so they compare only between sites with like neighbours, and to about 0.03 electron. In our tests an imbalance of under 0.2 electron followed the gradient poorly.", "Where the asymmetry is near 1, Vzz's sign and axis say little."]}, "run_times": {"this_property": ["r²SCAN+rVV10 single point with electric field gradients (22 atoms, 54 k-points): 7 s on 16 vCPUs (AMD EPYC).", "r²SCAN+rVV10 single point (22 atoms, 54 k-points): 19 s on 16 vCPUs (Intel Xeon).", "Together these used 6.9 vCPU-minutes."]}}